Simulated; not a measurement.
{"formula": "Ge", "space_group": "Fd-3m", "property": "point defect", "of": {"defect": "Te on Ge's site"}, "method": {"name": "r²SCAN supercell at one k-point, searched from several starting structures in PBEsol, corrected for its size, and set against HSE06's band edges, with the energies of the states that are stable or nearly so from a larger supercell of 128 atoms", "program": "VASP 6.6.1, with our DFT code for the band edges and the permittivity, and pydefect 0.10.1 for the correction", "known_error": "This sort of defect wasn't checked systematically, but donors' levels deeper than 0.1 eV were 0.4 eV from measured ones on average, and anion vacancies' 0.6 eV; formation energies were 0.5 eV off for Schottky and Frenkel pairs, nearly all in halides, and a like calculation of neutral oxygen vacancies was 0.8 eV off; those tests had no larger supercell. This method failed a later check on impurities in Ge, which was that check's only host with a gap under 1 eV. It missed 7 of 21 measured levels, and we allowed at most a fifth. With each missed one put at a band edge, it was off by 24% of the gap on average, and a guess of mid-gap by 23%. That leaves out 9 more, which it hadn't settled or hadn't been run for."}, "caution": "Some of these results are doubtful; see the notes after them.", "values": {"host_band_gap_eV": 0.77, "stable_charges": [2, 1, 0], "transition_levels": [{"charges": "+2/+1", "above_valence_band_eV": 0.41, "below_conduction_band_eV": 0.35}, {"charges": "+1/0", "above_valence_band_eV": 0.74, "below_conduction_band_eV": 0.03}], "formation_energy_with_fermi_level_at_valence_band_top_eV": {"+2": 1.29, "+1": 1.71, "0": 2.44, "-1": 3.6, "-2": 4.54}, "formation_energy_with_fermi_level_in_mid_gap_eV": 2.06, "growth_for_these_energies": {"favours_the_defect": "most", "chemical_potentials_from_elements_at_0_K_eV": {"Te": -0.13, "Ge": 0.0}, "in_equilibrium_with": ["solid GeTe from Alexandria"]}, "unpaired_electrons": {"+2": 0, "+1": 1, "0": 0}, "capture_of_a_carrier": {"charge_before": 1, "captures": "hole", "zero_phonon_line_eV": 0.41, "relaxation_energy_eV": 0.09, "mean_phonon_energy_meV": null, "huang_rhys_factor": null, "classical_barrier_to_nonradiative_capture_eV": null, "emission_peak_if_radiative_eV": 0.33, "emission_width_at_300_K_eV": 0.16}}, "measured": ["Measured on Ge (Fd-3m): defect level below the conduction band 0.1 eV (for Te, double donor, first level, 0/+).", "Measured on Ge (Fd-3m): defect level below the conduction band 0.3 eV (for Te, double donor, second ionization).", "Measured on Ge (Fd-3m): defect level below the conduction band 300 meV (for Te, substitutional donor).", "Measured on Ge (Fd-3m): defect level below the conduction band 0.3 eV (for Te, 300 K, donor).", "Measured on Ge (Fd-3m): defect level below the conduction band 0.3 eV (for Te, double donor, deeper level).", "Measured on Ge (Fd-3m): defect level below the conduction band 0.1 eV (for Te, double donor, first level)."], "structure": {"origin_choice": 2, "cell": {"a": 5.673}, "sites": [["Ge", "8a", 0.125, 0.125, 0.125]], "relaxed_in": "r²SCAN", "starting_structure": "a measured one from the Crystallography Open Database"}, "ground_state": {"method": "r²SCAN", "program": "our DFT code", "energy_above_hull_meV_per_atom": 0, "magnetic_order": "none"}, "notes_on_the_results": {"notes": ["Charges from +2 to −4 were calculated, in a supercell of 54 atoms whose images lie 12.0 Å apart. There, at one mean-value k-point, away from Γ, VASP relaxed 26 defect structures with PBEsol, and then, with r²SCAN, the best at each charge that the defect held. A relaxation stops, often at its first step in the second functional, once it is predicted to gain under 4 meV more in the first or 8 meV in the second, and that gain is counted. One that runs out of steps may have up to 50 meV left. The size correction (after Kumagai and Oba) uses a static permittivity of 17.5. Across a direct gap of only 0.37 eV that permittivity may be too large, and so the correction too small.", "Aligned by the mean electrostatic potential, HSE06's valence-band top lies 0.12 eV below r²SCAN's, and its conduction-band bottom 0.24 eV above r²SCAN's, whose gap is 0.41 eV with the supercell's settings. Unless it is said below, a deep level stays put while those edges move, so its depth changes by that edge's shift.", "With r²SCAN, VASP also relaxed the states that are stable or nearly so in a larger supercell, of 128 atoms whose images lie 16.0 Å apart, and corrected them likewise. That changed their energies by −0.01 eV at +2, 0.00 eV at +1 and +0.07 eV at 0. The results include those changes, while the structures, the relaxation that follows a capture and any other state's energy are the first cell's. Counting from the valence-band top, the first cell alone gave (+2/+1) at 0.40 eV; (+1/0) at 0.67 eV.", "No negative state was found to be stable in the gap (though the crossing (0/−1) lies only 0.39 eV inside the conduction band).", "At a charge of +2, it has 4 Ge at 2.70 Å, where Ge had 4 Ge at 2.46 Å. At a charge of +1, with one unpaired electron and 57% of the atoms' spin on two Ge and one Te, it has 4 Ge at 2.70 Å, where Ge had 4 Ge at 2.46 Å. At a charge of 0, it has 3 Ge at 2.69 to 2.73 Å, where Ge had 4 Ge at 2.46 Å, and lies 0.4 Å off the site, and one Ge atom has moved 1.4 Å away from the defect's site.", "At a charge of −2 it or the atoms near it can rearrange, but the best such structure that was found misses being stable by 0.57 eV where it comes nearest: it has 4 Ge at 2.60 to 3.02 Å, where Ge had 4 Ge at 2.46 Å, and lies 0.9 Å off the site, and one Ge atom has moved 1.4 Å away from the defect's site.", "These energies put the crystal 1 meV per atom above its competing phases of other formulas, which is within the functional's error, so it is taken as level with them, which narrows the chemical potentials' range or fixes them.", "At a charge of +1 the defect can capture a hole from the valence-band top, which frees 0.41 eV. The atoms then move, by 2.0 amu^½ Å in mass-weighted distance, and give 0.09 eV to phonons, so the emission peaks at 0.33 eV. Of that relaxation, 0.02 eV is the correction for the cell's size, mostly for the ions' polarisation beyond it. The motion and its forces are only those within the cell. They relax too little within the cell for the phonons' energy to be told from noise, but by a classical estimate the band is 0.16 eV wide at half its height at 300 K. As it came, that energy is 26 meV, for a Huang–Rhys factor of 3.4, which is only for information. The two states' parabolas cross 0.31 eV up, which is the classical barrier to capture without light. Any error in HSE06's gap passes into these energies. With so little relaxation the barrier can't be told from noise either. In our tests in GaN, this method's emission peaks were 0.15 to 0.9 eV too low.", "With the Fermi level at the valence-band top, the formation energy is 5.88 eV at a charge of −3 and 7.04 eV at −4. By these runs those charges are never stable, and in a larger cell the defect may not keep them.", "At a charge of −1, where it isn't stable, the last carriers may be the band's own, which only so small a cell holds near the defect. The level (+1/0) lies inside r²SCAN's own conduction band, and would leave the gap if it moved with that edge to HSE06's. Only the nearest neighbours are listed, so longer bonds may be left out.", "The remaining notes are on the crystal's structure and ground state.", "In r²SCAN, a gap as narrow as this crystal's is often half the real one, or less."]}, "run_times": {"this_property": ["Our DFT code, r²SCAN single point (2 atoms, 6×6×6 k-mesh): 4 s on 4 vCPUs (Intel Xeon).", "Our DFT code, HSE06 single point with band energies (2 atoms, 7×7×7 k-mesh, bands at 3 k-points): 10 s on 16 vCPUs (AMD EPYC).", "Our DFT code, r²SCAN single point with band energies (2 atoms, 7×7×7 k-mesh, bands at 4 k-points): 5 s on 4 vCPUs (Intel Xeon).", "Our DFT code, r²SCAN DFPT Γ-point phonons, permittivity and Born charges with their ground state (2 atoms, 9×9×9 k-mesh, 9×9×9 k-mesh for the density and further k-points of its own for the field's response): 20 s on 4 vCPUs (Intel Xeon).", "pydefect, finite-size charge corrections, 31 runs: 2 to 3 s each on 4 vCPUs, summing to 67 s.", "Its runs, timed or not, include those on the perfect crystal, and any on an element, but not those behind its hull of competing phases."]}}